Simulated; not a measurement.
{"formula": "Sr3CaSn4O12", "space_group": "Pm", "property": "surface energy and band edges", "of": {"face": "(1 0 0)", "terminations": ["2 O, with O at 0.82 Å and SrCaSn2 at 1.22 Å beneath it as cut", "2 O, with O at 0.66 Å beneath it as cut"]}, "method": {"name": "r²SCAN on a slab", "program": "dft"}, "notes": ["The cut breaks 10.9 Sr–O (2.49 to 2.79 Å), 8.7 Sn–O (2.06 Å) and 2.2 Ca–O (2.39 Å) bonds per nm², besides 4.3 Sr–O (3.20 to 3.21 Å) contacts, for the two new faces together.", "The slab's two sides differ, so its energy and stress are their means, and any pair of numbers is in the order of the terminations.", "The slab is bare and stoichiometric. A learned potential (PET-OMat) chose its cut.", "The values leave out spin–orbit coupling.", "The remaining notes are on the crystal's structure and ground state.", "The gap in r²SCAN is typically 20 to 30% too narrow, by our tests."], "caution": "Some of these results are doubtful; see the notes after them.", "structure": {"cell": {"a": 5.672, "b": 8.047, "c": 5.721, "beta": 89.93}, "sites": [["Sr", "1a", 0, 0, 0], ["Sr", "1a", 0.4836, 0, 0.4932], ["Sr", "1b", 0.4975, 0.5, 0.5594], ["Ca", "1b", 0.9841, 0.5, 0.0738], ["Sn", "2c", 0.4922, 0.2523, 0.0279], ["Sn", "2c", 0.993, 0.2517, 0.5307], ["O", "1a", 0.5627, 0, 0.0372], ["O", "1a", 0.9206, 0, 0.5507], ["O", "1b", 0.0632, 0.5, 0.4916], ["O", "1b", 0.4007, 0.5, 0.0158], ["O", "2c", 0.2069, 0.2113, 0.244], ["O", "2c", 0.2836, 0.2151, 0.7393], ["O", "2c", 0.708, 0.288, 0.3127], ["O", "2c", 0.787, 0.299, 0.8224]], "relaxed_in": "r²SCAN", "starting_structure": "a calculated one from the Materials Project", "slab": {"atoms": 60, "thickness_A": 17.0, "surface_cell": {"a": 5.72, "b": 8.05, "gamma": 90.0}}}, "values": {"mean_surface_energy_J_per_m2": null, "ionisation_energy_eV": null, "electron_affinity_eV": null}, "ground_state": {"method": "r²SCAN", "program": "dft", "energy_above_hull_meV_per_atom": 8, "magnetic_order": "none"}, "notes_on_the_results": {"notes": ["As cut, the slab has an electric field inside, from a polar cut or from charge that passes between its sides, and it wasn't relaxed. Another termination of this face needn't have one. Such a field tilts a slab's levels, and makes its energy depend on its thickness. So its figures are unreliable, and none is given as a value."], "on_the_method": {"known_error": "None applies, since it gives no value."}}, "run_times": {"this_property": ["The learned potential PET-OMat, first guess at the structure, which DFT may not use (20 atoms): 10 s on 4 vCPUs (AMD EPYC).", "The learned potential PET-OMat, screening and relaxations of candidate slabs, 5 runs (at most 128 atoms): from 1.7 min (1 face) to 7.4 min (13 faces) on 16 vCPUs (AMD EPYC), summing to 19 min.", "r²SCAN single point, 20 runs: from 21 s (40 atoms, 9 k-points, cell with vacuum) to 11 min (100 atoms, 60 k-points, cell with vacuum) on 16 vCPUs, summing to 32 min.", "r²SCAN single point, 5 runs (20 atoms): from 16 s (48 k-points) to 42 s (72 k-points) on 4 vCPUs (Intel Xeon), summing to 2.5 min.", "r²SCAN relaxation in a fixed cell, 6 runs (cell with vacuum): from 34 s (40 atoms, 9 k-points, 6 steps) to 96 s (100 atoms, 6 k-points, 7 steps) on 16 vCPUs (Intel Xeon), summing to 5.7 min.", "r²SCAN single point with band energies, 3 runs (cell with vacuum): from 2.1 min (60 atoms, 16 k-points, bands at 38 k-points) to 9.3 min (100 atoms, 12 k-points, bands at 22 k-points) on 16 vCPUs (Intel Xeon), summing to 15 min.", "r²SCAN single point with band energies, 2 runs (20 atoms, bands at 1 k-point): 13 s (32 k-points) and 13 s (36 k-points) on 4 vCPUs (Intel Xeon).", "HSE06 single point (20 atoms, 32 k-points): 26 s on 16 vCPUs (AMD EPYC).", "HSE06 single point, 3 runs (cell with vacuum): from 39 s (40 atoms, 9 k-points) to 2.6 min (60 atoms, 6 k-points) on 16 vCPUs, summing to 5.0 min.", "Together these used 21 vCPU-hours.", "These runs were for 9 cuts of its faces together."]}}